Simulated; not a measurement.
{"formula": "LaEu2B2N4", "space_group": "Immm", "property": "relaxed structure and formation energy", "method": {"name": "r²SCAN", "program": "dft", "known_error": "On compounds other than oxides and halides in our tests, it missed measured formation enthalpies by 0.06 eV per atom and volumes by 1.6% on average. Its competing phases and elements may have used any of our builds. Put on one zero, their energies agreed within 0.13 meV per atom in nine of ten, but about one magnetic run in fifty ended in another state."}, "notes": ["A learned potential took the relaxation's first steps, and DFT finished it. No distortion of lower symmetry was looked for, except any that an order of spins or orbitals brings, so the crystal may be unstable against one.", "The hull is built from a list of measured and predicted phases of these elements, in the same method. Most of those were relaxed by a learned potential and then loosely by DFT, which in a few left the potential's cell as it was.", "The states at the Fermi level are averaged over about 0.1 eV.", "Our list of phases has no other structure of this formula, so none was compared.", "r²SCAN can make the volume of a compound of divalent Eu 5% too small.", "r²SCAN can choose the wrong magnetic order in a metal."], "caution": "Some of these results are doubtful; see the notes after them.", "structure": {"cell": {"a": 3.594, "b": 6.323, "c": 10.835}, "sites": [["La", "2a", 0, 0, 0], ["Eu", "4j", 0.5, 0, 0.2992], ["B", "4h", 0, 0.154, 0.5], ["N", "8l", 0, 0.253, 0.3813]], "relaxed_in": "r²SCAN", "before_relaxation": {"source": "a calculated one, made by putting other elements into a structure from the Materials Project or the Crystallography Open Database and relaxing it with the learned potential PET-OMat", "space_group": "Immm", "cell": {"a": 3.584, "b": 6.353, "c": 10.886}, "sites": [["La", "2a", 0, 0, 0], ["Eu", "4j", 0.5, 0, 0.2972], ["B", "4h", 0, 0.1489, 0.5], ["N", "8l", 0, 0.2522, 0.3818]]}}, "values": {"formation_energy_eV_per_atom": -1.339, "energy_above_hull_meV_per_atom": 27, "cohesive_energy_eV_per_atom": 5.76, "band_gap_eV": 0.0, "states_at_fermi_level_per_eV_per_atom": 0.76, "unenhanced_sommerfeld_coefficient_mJ_per_K2_per_mol_of_atoms": 1.8, "density_g_per_cm3": 7.02, "volume_Å3_per_atom": 13.68, "magnetic_order": "antiferromagnetic", "kind_of_order_is_decided_in_this_method": true, "net_moment_μB_per_formula_unit": 0.0, "dimensions_of_bonding": 3, "is_polar": false, "nearest_neighbours_Å": {"B–N": 1.43, "Eu–N": 2.5, "La–N": 2.71}, "neighbours": {"La": "8 N at 2.71 Å, 4 B at 2.83 Å, 2 La at 3.59 Å and 8 Eu (4 at 3.71 and 4 at 3.84 Å)", "Eu": "6 N (2 at 2.50 and 4 at 2.57 Å), 4 B at 2.98 Å, 6 Eu (2 at 3.59 and 4 at 3.79 Å) and 4 La (2 at 3.71 and 2 at 3.84 Å)", "B": "2 N at 1.43 Å (128° apart), 1 B at 1.95 Å and 2 La at 2.83 Å", "N": "1 B at 1.43 Å, 3 Eu (1 at 2.50 and 2 at 2.57 Å) and 2 La at 2.71 Å"}, "lowest_mixture_of_other_formulas": [{"formula": "Eu3B2N4", "space_group": "P2_12_12_1", "share_of_atoms": 0.667, "formation_energy_eV_per_atom": -1.291, "structure_is_by_analogy": true}, {"formula": "La3B2N4", "space_group": "Immm", "share_of_atoms": 0.333, "formation_energy_eV_per_atom": -1.514, "structure_is_from": "the Materials Project"}], "energy_above_that_mixture_meV_per_atom": 27}, "notes_on_the_results": {"notes": ["Through its 8 N, La shares faces with 2 La, edges with 8 Eu, and corners with 8 Eu. Through its 6 N, Eu shares edges with 4 La and 6 Eu, and corners with 4 La. That count leaves out B.", "The formation energy is relative to double hcp La, distorted bcc Eu (antiferromagnetic in r²SCAN), α-rhombohedral B and N₂ molecules.", "It has no gap, as the valence and conduction bands overlap, by at least 0.60 eV. r²SCAN puts europium's filled 4f states too high, which often closes a gap. In that functional the crystal's electrons nearly fill whole bands, so the real one may well be a semiconductor."]}, "run_times": {"relaxation_and_ground_state": ["r²SCAN single point, 4 runs (9 atoms, spin-polarised): from 10 s (96 k-points) to 22 s (480 k-points, light settings) on 4 vCPUs (Intel Xeon), summing to 69 s.", "r²SCAN single point, 13 runs (spin-polarised): from 6 s (9 atoms, 576 k-points, light settings) to 44 s (18 atoms, 216 k-points, light settings) on 16 vCPUs (Intel Xeon), summing to 4.6 min.", "r²SCAN relaxation, 2 runs (spin-polarised, 7 steps): 13 s (9 atoms, 324 k-points) and 30 s (18 atoms, 162 k-points) on 16 vCPUs (Intel Xeon).", "r²SCAN single point (9 atoms, 432 k-points, spin-polarised, light settings): 2.0 min on 4 vCPUs (Intel Xeon).", "r²SCAN single point with band energies (18 atoms, 392 k-points, bands at 192 k-points, spin-polarised): 76 s on 16 vCPUs (Intel Xeon).", "Together these used 2.0 vCPU-hours."]}}